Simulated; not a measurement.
{"material": "amorphous Si₈₃Al₁₇ oxide", "nominal_atomic_percent": {"Al": 5.83, "O": 65.69, "Si": 28.47}, "how_its_cells_were_made": "The learned potential PET-MAD-S 1.6 cooled 6 melts of about 102 atoms (starting temperature 3800 to 4500 K) at 83 to 99 K/ps, with its pressure corrected to DFT's, to 45% of their starting temperature, and then to 300 K in a few ps. VASP, in r²SCAN+rVV10 without spin, then relaxed each glass's atoms and volume at 0 K. Springs kept the hot anions from pairing. So fast a quench leaves more disorder than a real glass has, and the composition may really crystallise or unmix.", "cell": "Number 1 of 6. One cell's values scatter about the glass's.", "atoms_in_the_cell": {"Al": 6, "O": 65, "Si": 28}, "structure": {"method": "A learned potential's quench, last relaxed in r²SCAN+rVV10 by our DFT code.", "cubic_cell_side_angstrom": 11.351, "positions_angstrom": {"Al": [[6.9, 8.64, 1.96], [1.86, 5.14, 3.58], [3.78, 1.82, 1.43], [2.31, 0.25, 8.3], [11.01, 7.56, 7.64], [1.39, 3.0, 5.68]], "O": [[10.55, 10.33, 9.99], [9.46, 1.45, 9.8], [2.45, 6.11, 4.86], [8.02, 10.67, 10.3], [7.62, 8.52, 6.13], [2.9, 3.16, 6.51], [0.35, 10.4, 1.85], [2.89, 8.61, 5.7], [4.13, 8.6, 8.03], [8.09, 5.96, 8.39], [2.11, 2.03, 1.59], [2.42, 1.85, 8.75], [11.1, 5.99, 8.22], [9.44, 8.15, 7.96], [9.68, 0.34, 0.75], [2.59, 7.73, 10.08], [0.32, 4.16, 6.4], [3.58, 9.61, 0.39], [4.43, 6.23, 9.15], [11.15, 1.46, 2.7], [9.4, 10.82, 3.18], [4.57, 0.65, 0.53], [8.83, 1.66, 4.32], [0.68, 8.76, 8.27], [7.14, 3.29, 2.95], [4.61, 2.73, 2.58], [0.18, 3.9, 1.75], [6.97, 10.44, 7.84], [6.23, 4.67, 7.19], [5.51, 10.25, 10.09], [9.55, 4.04, 3.44], [0.42, 7.38, 5.84], [10.1, 11.01, 5.66], [9.41, 7.23, 4.62], [7.2, 8.34, 3.59], [2.42, 6.76, 7.49], [5.4, 4.23, 4.65], [1.58, 8.12, 1.14], [8.11, 3.27, 8.45], [9.8, 1.64, 7.22], [7.51, 10.95, 5.22], [6.37, 4.65, 9.86], [4.26, 3.61, 8.85], [5.99, 9.9, 1.34], [5.39, 5.21, 2.19], [4.04, 7.11, 0.9], [7.77, 7.58, 0.99], [1.86, 10.61, 9.66], [10.72, 3.5, 8.84], [4.13, 4.63, 11.3], [9.36, 7.03, 10.38], [1.47, 3.38, 3.87], [0.43, 11.3, 7.79], [0.07, 5.82, 3.52], [9.71, 5.81, 1.4], [5.28, 9.73, 5.92], [0.69, 1.43, 5.71], [7.23, 8.31, 9.39], [2.73, 5.2, 2.13], [3.23, 10.91, 7.05], [7.02, 6.21, 5.12], [1.8, 4.37, 8.61], [7.89, 3.79, 5.43], [10.29, 8.32, 1.15], [0.25, 8.36, 3.43]], "Si": [[8.52, 7.38, 9.02], [10.94, 0.7, 6.58], [6.59, 4.74, 5.64], [10.45, 4.87, 2.44], [3.87, 9.5, 6.69], [2.94, 8.15, 0.26], [8.93, 0.08, 4.62], [7.8, 7.58, 4.85], [6.84, 9.93, 6.3], [0.91, 2.61, 2.46], [0.3, 4.53, 7.99], [5.62, 3.85, 3.08], [9.26, 7.18, 0.62], [9.44, 0.03, 10.53], [10.48, 0.09, 2.12], [4.76, 4.79, 9.8], [9.51, 2.49, 8.57], [6.93, 9.9, 9.38], [10.98, 7.24, 4.37], [7.23, 4.62, 8.48], [8.34, 3.15, 4.03], [2.16, 7.2, 5.96], [4.94, 10.46, 0.25], [0.31, 8.8, 1.85], [4.05, 5.54, 1.3], [3.36, 7.34, 8.71], [0.48, 10.13, 9.04], [2.87, 3.24, 8.12]]}}, "density": {"method": "The volume that VASP's r²SCAN+rVV10 gave after the learned potential's quench.", "known_error": "It was 4% from the measured density (root mean square) in 45 oxide glasses and dense films.", "g_per_cm3": 2.26}, "thermal_conductivity": {"method": "Calculated by the harmonic theory of Allen and Feldman, in r²SCAN+rVV10 without spin, by our plane-wave PAW DFT code. That relaxed the cell's atoms again at its volume, to 0.003 eV/Å, and found its force constants by perturbation theory, at 500 eV and Γ. They were interpolated to 4×4×4 wavevectors, with the long-ranged forces of the Born charges. A mode's diffusivity sums its couplings to the others by the heat flux, and we gave that sum's delta function a Gaussian's standard deviation of 1.5 meV, which is four spacings of the lower half of the modes. The modes have Bose–Einstein statistics, and the structure is frozen at every temperature. Anharmonicity, the long free paths of sound waves, any electrons' heat and a film's interfaces are left out.", "known_error": "It usually reads low, and it failed its check on films. For about 55 bulk oxide glasses at room temperature, it gave a median 0.8 of the measured value, and 0.65 to 1.1 for eight in ten. About a quarter of those were measured as diffusivities, which we multiplied by our own heat capacities. For 19 oxide and nitride films the median was 0.8 too, but that range was 0.5 to 1.6, and it predicted the changes between one laboratory's films no better than assuming none. In–Zn and In–Ga–Zn oxides read 0.45 to 0.75, and no oxide of Hf or Zr could be checked. Other temperatures are nearly unchecked, and the cold values can be much lower still, as Si₃N₄'s was at 100 K.", "at_300_k_w_per_m_k": 0.99, "along_x_y_and_z_at_300_k_w_per_m_k": [0.955, 1.12, 0.898], "by_temperature_w_per_m_k": {"100 K": 0.488, "150 K": 0.681, "200 K": 0.816, "250 K": 0.915, "300 K": 0.99, "400 K": 1.09, "500 K": 1.16, "600 K": 1.2}}, "dielectric_response": {"method": "Perturbation theory in r²SCAN+rVV10 by our DFT code, on a shifted 2×2×2 mesh, with the ions' part from the harmonic modes at Γ. One soft mode can dominate that part in a cell.", "known_error": "These weren't themselves checked against measurements. In 356 oxide cells both constants were a median 2% above those of a method in VASP, whose static constant erred by about 25% against measured oxides. That one was 1.6 to 1.8 times too high for five of nine films with much La or Zr, and only 0.4 to 0.6 of the four highest measured constants, those of Nb₂O₅, SrTa₂O₆, LaLuO₃ and a bismuth borate.", "electronic_dielectric_constant": 2.19, "static_dielectric_constant": 4.17, "mean_born_charges_e": {"Al": 2.58, "O": -1.62, "Si": 3.22}}, "run_times": ["r²SCAN+rVV10 relaxation, perturbation theory with a field and Allen–Feldman sums in our DFT code (99 atoms): 461 s on 16 vCPUs (AMD EPYC)."]}